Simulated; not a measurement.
{"formula": "Cs2Mn(SO4)2·6H2O", "space_group": "P2_1/c", "property": "magnetic ground state among collinear orders", "method": {"name": "r²SCAN+U (U = 1.7 eV on Mn)", "program": "dft", "known_error": "On oxides and halides with a U in our tests, it told rightly whether a magnet has a net moment or is an antiferromagnet in 158 of 184, missed measured ordered moments by 0.3 μB on average, and gave an order to 10 of 11 that really have none. Its competing phases and elements may have used any of our builds. Put on one zero, their energies agreed within 0.13 meV per atom in nine of ten, but about one magnetic run in fifty ended in another state."}, "notes": ["The moments are spins alone, and a site's is that within a sphere whose radius is about 0.4 of its atom's shortest bond.", "In our tests on oxides of divalent Mn or Ni, the gap in r²SCAN with a U was mostly too narrow, by up to 1.8 eV."], "caution": "Some of these results are doubtful; see the notes after them.", "structure": {"cell": {"a": 6.388, "b": 12.946, "c": 9.388, "beta": 107.11}, "sites": [["Cs", "4e", 0.3546, 0.1441, 0.6324], ["Mn", "2a", 0, 0, 0], ["H", "4e", 0.0247, 0.6867, 0.6576], ["H", "4e", 0.079, 0.6011, 0.7814], ["H", "4e", 0.0899, 0.1312, 0.2426], ["H", "4e", 0.3182, 0.6442, 0.5205], ["H", "4e", 0.321, 0.1023, 0.219], ["H", "4e", 0.3443, 0.5661, 0.4014], ["S", "4e", 0.2612, 0.6441, 0.1025], ["O", "4e", 0.0013, 0.1138, 0.8237], ["O", "4e", 0.0613, 0.6811, 0.1376], ["O", "4e", 0.1649, 0.1149, 0.1683], ["O", "4e", 0.2007, 0.5783, 0.9681], ["O", "4e", 0.304, 0.5704, 0.4943], ["O", "4e", 0.3919, 0.7338, 0.08], ["O", "4e", 0.3977, 0.5821, 0.2299]], "relaxed_in": "r²SCAN+U (U = 1.7 eV on Mn)", "starting_structure": "a calculated one from the Materials Project"}, "values": {"magnetic_order": "ferromagnetic", "kind_of_order_is_decided_in_this_method": false, "net_moment_μB_per_formula_unit": 5.0, "magnetisation_T": 0.16, "site_moments_μB": {"Mn": 4.29}}, "ground_state": {"method": "r²SCAN+U", "program": "dft", "energy_above_hull_meV_per_atom": 0}, "notes_on_the_results": {"notes": ["The lowest orders that were compared lie within 1 meV per magnetic atom of each other, so in this method the crystal would order only below about 10 K, if at all, unless other pairs of spins couple more strongly.", "The magnetic order is undecided, since the lowest states are too close to rank with confidence. One of them has opposed spins and no net moment, and the values are for another.", "This is the lowest state found from six collinear starts. With the full k-points, and relaxed only where that promised a gain, the best other state, in which the share of Mn–Mn pairs that are opposed is none at 6.39 Å and all at 8.00 Å, lies within 0.1 meV per Mn of it. The gap depends on the order: in r²SCAN+U and on the same k-points, another state, with opposed spins and no net moment, has a gap that is 0.07 eV wider."]}}